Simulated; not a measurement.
{"series": "Monolayers of SnS's type, with Ge and Se above, Pb and X below", "what_changes": "the element X", "about": "These values are gathered from the members' own records, and the series may have further members that aren't given here. A pair of members is compared in the methods that have both. The methods disagree on it if two put it in opposite orders, each by more than any stated margin, and it's otherwise too close to tell if one is within that margin. Signs are counted likewise. A percentage is null where the mean size is within the margin. Agreement between methods doesn't show that they're right.", "quantities": [{"quantity": "the size of the polarisation along x, in pC/m", "methods_and_checks": ["Plane-wave PAW DFT in VASP, for free-standing layers with static nuclei, each in its method's own structure. Any values in HSE06 or the RPA are instead single points on the r²SCAN+rVV10 structures. Each layer's type of structure is assumed, and it may never have been made in that form. The layer has two puckered planes, in a rectangular cell of 4 atoms. Its polar shift is the metals' along x (armchair), against the chalcogens that they face across the layer. The barrier is the top of the path over the polar form, with that form's lattice held. A free lattice could instead turn its polar axis by way of the form with the shift along the diagonal, which lies far lower. Polarisations, energies and gaps weren't checked against measurements. r²SCAN+rVV10's polar displacements are 21% off those measured in bulk crystals."], "members": [{"member": "PbGeSSe (Ge and Se above, Pb and S below)", "r²SCAN+rVV10": 290.0, "r²SCAN": 314.0, "PBEsol": 203.0, "LDA": 199.0, "HSE06": 286.0}, {"member": "PbGeSe₂ (Ge and Se above, Pb and Se below)", "note": "In r²SCAN+rVV10 another form lies lower.", "r²SCAN+rVV10": 304.0, "r²SCAN": 324.0, "PBEsol": 239.0, "LDA": 238.0, "HSE06": 300.0}], "agreement": {"margin": 2.0, "all methods": {"on_each_member's_sign": {"agree": 2, "disagree": 0}, "on_each_pair's_order": {"agree": 1, "disagree": 0}}, "r²SCAN against r²SCAN+rVV10": {"on_each_member's_sign": {"agree": 2, "disagree": 0}, "on_each_pair's_order": {"agree": 1, "disagree": 0}, "mean_difference": 22.0, "mean_absolute_difference_as_percent_of_the_mean_size": 7.4, "mean_absolute_difference_in_changes_between_members_as_percent_of_their_mean_size": 28.6}, "PBEsol against r²SCAN+rVV10": {"on_each_member's_sign": {"agree": 2, "disagree": 0}, "on_each_pair's_order": {"agree": 1, "disagree": 0}, "mean_difference": -76.0, "mean_absolute_difference_as_percent_of_the_mean_size": 25.6, "mean_absolute_difference_in_changes_between_members_as_percent_of_their_mean_size": 157.1}, "LDA against r²SCAN+rVV10": {"on_each_member's_sign": {"agree": 2, "disagree": 0}, "on_each_pair's_order": {"agree": 1, "disagree": 0}, "mean_difference": -78.5, "mean_absolute_difference_as_percent_of_the_mean_size": 26.4, "mean_absolute_difference_in_changes_between_members_as_percent_of_their_mean_size": 178.6}, "HSE06 against r²SCAN+rVV10": {"on_each_member's_sign": {"agree": 2, "disagree": 0}, "on_each_pair's_order": {"agree": 1, "disagree": 0}, "mean_difference": -4.0, "mean_absolute_difference_as_percent_of_the_mean_size": 1.3, "mean_absolute_difference_in_changes_between_members_as_percent_of_their_mean_size": 0.0}}}, {"quantity": "the barrier to uniform reversal with the lattice held, in meV per cell", "methods_and_checks": ["Plane-wave PAW DFT in VASP, for free-standing layers with static nuclei, each in its method's own structure. Any values in HSE06 or the RPA are instead single points on the r²SCAN+rVV10 structures. Each layer's type of structure is assumed, and it may never have been made in that form. The layer has two puckered planes, in a rectangular cell of 4 atoms. Its polar shift is the metals' along x (armchair), against the chalcogens that they face across the layer. The barrier is the top of the path over the polar form, with that form's lattice held. A free lattice could instead turn its polar axis by way of the form with the shift along the diagonal, which lies far lower. Polarisations, energies and gaps weren't checked against measurements. r²SCAN+rVV10's polar displacements are 21% off those measured in bulk crystals."], "members": [{"member": "PbGeSSe (Ge and Se above, Pb and S below)", "r²SCAN+rVV10": 86.11, "r²SCAN": 122.19, "PBEsol": 17.17, "LDA": 13.86, "HSE06": 83.99}, {"member": "PbGeSe₂ (Ge and Se above, Pb and Se below)", "note": "In r²SCAN+rVV10 another form lies lower.", "r²SCAN+rVV10": 152.78, "r²SCAN": 194.05, "PBEsol": 54.48, "LDA": 46.91, "HSE06": 150.74}], "agreement": {"margin": 0.5, "all methods": {"on_each_member's_sign": {"agree": 2, "disagree": 0}, "on_each_pair's_order": {"agree": 1, "disagree": 0}}, "r²SCAN against r²SCAN+rVV10": {"on_each_member's_sign": {"agree": 2, "disagree": 0}, "on_each_pair's_order": {"agree": 1, "disagree": 0}, "mean_difference": 38.7, "mean_absolute_difference_as_percent_of_the_mean_size": 32.4, "mean_absolute_difference_in_changes_between_members_as_percent_of_their_mean_size": 7.8}, "PBEsol against r²SCAN+rVV10": {"on_each_member's_sign": {"agree": 2, "disagree": 0}, "on_each_pair's_order": {"agree": 1, "disagree": 0}, "mean_difference": -83.6, "mean_absolute_difference_as_percent_of_the_mean_size": 70.0, "mean_absolute_difference_in_changes_between_members_as_percent_of_their_mean_size": 44.0}, "LDA against r²SCAN+rVV10": {"on_each_member's_sign": {"agree": 2, "disagree": 0}, "on_each_pair's_order": {"agree": 1, "disagree": 0}, "mean_difference": -89.1, "mean_absolute_difference_as_percent_of_the_mean_size": 74.6, "mean_absolute_difference_in_changes_between_members_as_percent_of_their_mean_size": 50.4}, "HSE06 against r²SCAN+rVV10": {"on_each_member's_sign": {"agree": 2, "disagree": 0}, "on_each_pair's_order": {"agree": 1, "disagree": 0}, "mean_difference": -2.08, "mean_absolute_difference_as_percent_of_the_mean_size": 1.7, "mean_absolute_difference_in_changes_between_members_as_percent_of_their_mean_size": 0.1}}}, {"quantity": "the energy with no polar shift over the polar form's, on that form's lattice, in meV per cell", "methods_and_checks": ["Plane-wave PAW DFT in VASP, for free-standing layers with static nuclei, each in its method's own structure. Any values in HSE06 or the RPA are instead single points on the r²SCAN+rVV10 structures. Each layer's type of structure is assumed, and it may never have been made in that form. The layer has two puckered planes, in a rectangular cell of 4 atoms. Its polar shift is the metals' along x (armchair), against the chalcogens that they face across the layer. The barrier is the top of the path over the polar form, with that form's lattice held. A free lattice could instead turn its polar axis by way of the form with the shift along the diagonal, which lies far lower. Polarisations, energies and gaps weren't checked against measurements. r²SCAN+rVV10's polar displacements are 21% off those measured in bulk crystals."], "members": [{"member": "PbGeSSe (Ge and Se above, Pb and S below)", "r²SCAN+rVV10": 120.42, "r²SCAN": 162.08, "PBEsol": 31.17, "LDA": 25.45, "HSE06": 114.5}, {"member": "PbGeSe₂ (Ge and Se above, Pb and Se below)", "note": "In r²SCAN+rVV10 another form lies lower.", "r²SCAN+rVV10": 220.46, "r²SCAN": 269.48, "PBEsol": 94.6, "LDA": 82.32, "HSE06": 211.54}], "agreement": {"margin": 0.5, "all methods": {"on_each_member's_sign": {"agree": 2, "disagree": 0}, "on_each_pair's_order": {"agree": 1, "disagree": 0}}, "r²SCAN against r²SCAN+rVV10": {"on_each_member's_sign": {"agree": 2, "disagree": 0}, "on_each_pair's_order": {"agree": 1, "disagree": 0}, "mean_difference": 45.3, "mean_absolute_difference_as_percent_of_the_mean_size": 26.6, "mean_absolute_difference_in_changes_between_members_as_percent_of_their_mean_size": 7.4}, "PBEsol against r²SCAN+rVV10": {"on_each_member's_sign": {"agree": 2, "disagree": 0}, "on_each_pair's_order": {"agree": 1, "disagree": 0}, "mean_difference": -108.0, "mean_absolute_difference_as_percent_of_the_mean_size": 63.1, "mean_absolute_difference_in_changes_between_members_as_percent_of_their_mean_size": 36.6}, "LDA against r²SCAN+rVV10": {"on_each_member's_sign": {"agree": 2, "disagree": 0}, "on_each_pair's_order": {"agree": 1, "disagree": 0}, "mean_difference": -117.0, "mean_absolute_difference_as_percent_of_the_mean_size": 68.4, "mean_absolute_difference_in_changes_between_members_as_percent_of_their_mean_size": 43.2}, "HSE06 against r²SCAN+rVV10": {"on_each_member's_sign": {"agree": 2, "disagree": 0}, "on_each_pair's_order": {"agree": 1, "disagree": 0}, "mean_difference": -7.42, "mean_absolute_difference_as_percent_of_the_mean_size": 4.4, "mean_absolute_difference_in_changes_between_members_as_percent_of_their_mean_size": 3.0}}}, {"quantity": "the polar shift along x, in Å", "methods_and_checks": ["Plane-wave PAW DFT in VASP, for free-standing layers with static nuclei, each in its method's own structure. Any values in HSE06 or the RPA are instead single points on the r²SCAN+rVV10 structures. Each layer's type of structure is assumed, and it may never have been made in that form. The layer has two puckered planes, in a rectangular cell of 4 atoms. Its polar shift is the metals' along x (armchair), against the chalcogens that they face across the layer. The barrier is the top of the path over the polar form, with that form's lattice held. A free lattice could instead turn its polar axis by way of the form with the shift along the diagonal, which lies far lower. Polarisations, energies and gaps weren't checked against measurements. r²SCAN+rVV10's polar displacements are 21% off those measured in bulk crystals."], "members": [{"member": "PbGeSSe (Ge and Se above, Pb and S below)", "r²SCAN+rVV10": 0.336, "r²SCAN": 0.383, "PBEsol": 0.211, "LDA": 0.196}, {"member": "PbGeSe₂ (Ge and Se above, Pb and Se below)", "note": "In r²SCAN+rVV10 another form lies lower.", "r²SCAN+rVV10": 0.379, "r²SCAN": 0.422, "PBEsol": 0.278, "LDA": 0.263}], "agreement": {"margin": 0.01, "all methods": {"on_each_member's_sign": {"agree": 2, "disagree": 0}, "on_each_pair's_order": {"agree": 1, "disagree": 0}}, "r²SCAN against r²SCAN+rVV10": {"on_each_member's_sign": {"agree": 2, "disagree": 0}, "on_each_pair's_order": {"agree": 1, "disagree": 0}, "mean_difference": 0.045, "mean_absolute_difference_as_percent_of_the_mean_size": 12.6, "mean_absolute_difference_in_changes_between_members_as_percent_of_their_mean_size": 9.3}, "PBEsol against r²SCAN+rVV10": {"on_each_member's_sign": {"agree": 2, "disagree": 0}, "on_each_pair's_order": {"agree": 1, "disagree": 0}, "mean_difference": -0.113, "mean_absolute_difference_as_percent_of_the_mean_size": 31.6, "mean_absolute_difference_in_changes_between_members_as_percent_of_their_mean_size": 55.8}, "LDA against r²SCAN+rVV10": {"on_each_member's_sign": {"agree": 2, "disagree": 0}, "on_each_pair's_order": {"agree": 1, "disagree": 0}, "mean_difference": -0.128, "mean_absolute_difference_as_percent_of_the_mean_size": 35.8, "mean_absolute_difference_in_changes_between_members_as_percent_of_their_mean_size": 55.8}}}, {"quantity": "the gap, in eV", "methods_and_checks": ["Plane-wave PAW DFT in VASP, for free-standing layers with static nuclei, each in its method's own structure. Any values in HSE06 or the RPA are instead single points on the r²SCAN+rVV10 structures. Each layer's type of structure is assumed, and it may never have been made in that form. The layer has two puckered planes, in a rectangular cell of 4 atoms. Its polar shift is the metals' along x (armchair), against the chalcogens that they face across the layer. The barrier is the top of the path over the polar form, with that form's lattice held. A free lattice could instead turn its polar axis by way of the form with the shift along the diagonal, which lies far lower. Polarisations, energies and gaps weren't checked against measurements. r²SCAN+rVV10's polar displacements are 21% off those measured in bulk crystals."], "members": [{"member": "PbGeSSe (Ge and Se above, Pb and S below)", "r²SCAN+rVV10": 1.345, "r²SCAN": 1.402, "PBEsol": 1.028, "LDA": 0.974, "HSE06": 1.585}, {"member": "PbGeSe₂ (Ge and Se above, Pb and Se below)", "note": "In r²SCAN+rVV10 another form lies lower.", "r²SCAN+rVV10": 1.257, "r²SCAN": 1.31, "PBEsol": 0.991, "LDA": 0.948, "HSE06": 1.479}], "agreement": {"margin": 0.02, "all methods": {"on_each_member's_sign": {"agree": 2, "disagree": 0}, "on_each_pair's_order": {"agree": 1, "disagree": 0}}, "r²SCAN against r²SCAN+rVV10": {"on_each_member's_sign": {"agree": 2, "disagree": 0}, "on_each_pair's_order": {"agree": 1, "disagree": 0}, "mean_difference": 0.055, "mean_absolute_difference_as_percent_of_the_mean_size": 4.2, "mean_absolute_difference_in_changes_between_members_as_percent_of_their_mean_size": 4.5}, "PBEsol against r²SCAN+rVV10": {"on_each_member's_sign": {"agree": 2, "disagree": 0}, "on_each_pair's_order": {"agree": 1, "disagree": 0}, "mean_difference": -0.291, "mean_absolute_difference_as_percent_of_the_mean_size": 22.4, "mean_absolute_difference_in_changes_between_members_as_percent_of_their_mean_size": 58.0}, "LDA against r²SCAN+rVV10": {"on_each_member's_sign": {"agree": 2, "disagree": 0}, "on_each_pair's_order": {"agree": 1, "disagree": 0}, "mean_difference": -0.34, "mean_absolute_difference_as_percent_of_the_mean_size": 26.1, "mean_absolute_difference_in_changes_between_members_as_percent_of_their_mean_size": 70.5}, "HSE06 against r²SCAN+rVV10": {"on_each_member's_sign": {"agree": 2, "disagree": 0}, "on_each_pair's_order": {"agree": 1, "disagree": 0}, "mean_difference": 0.231, "mean_absolute_difference_as_percent_of_the_mean_size": 17.8, "mean_absolute_difference_in_changes_between_members_as_percent_of_their_mean_size": 20.5}}}]}